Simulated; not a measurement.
{"formula": "Ta6PtSb", "space_group": "Pm-3", "property": "magnetic moments under pressure", "method": {"name": "r²SCAN, from cells of slightly less and more volume with the shape and atoms relaxed, at 0 K", "program": "dft", "known_error": "In our tests of r²SCAN on three strongly magnetic metals, the net moment's fall with pressure was within 12% of the measured one in two of them, but three times too small in YFe₂, and in 29 crystals whose d ln m/d ln V was 1 or more, another meta-GGA found no magnetic order in half, and typically differed by a factor of two in the rest."}, "notes": ["The values leave out spin–orbit coupling."], "caution": "The crystal's structure or ground state is in some doubt; see the notes after the results.", "structure": {"cell": {"a": 5.224}, "sites": [["Ta", "6f", 0.2473, 0, 0.5], ["Pt", "1a", 0, 0, 0], ["Sb", "1b", 0.5, 0.5, 0.5]], "relaxed_in": "r²SCAN", "starting_structure": "a calculated one, made by putting other elements into a structure from the Materials Project or the Crystallography Open Database and relaxing it with the learned potential PET-OMat"}, "values": {"log_moment_slope_with_log_volume": 2.61, "hydrostatic_bulk_modulus_GPa": 215}, "ground_state": {"method": "r²SCAN", "program": "dft", "energy_above_hull_meV_per_atom": 76, "magnetic_order": "ferromagnetic", "kind_of_order_is_decided_in_this_method": false}, "notes_on_the_results": {"notes": ["With 2% less and more volume (steps of 0.02 in ln V), and the shape and atoms relaxed, in the same magnetic order, the pressure changes by +4.48 and −4.12 GPa, which is a bulk modulus of 215 GPa.", "The integral of the spin density's size, which is 0.14 μB per atom, changes by −6.01% when squeezed and by +4.42% when stretched, so d ln m/d ln V is 2.61. The net moment changes by −0.063 and +0.046 μB per formula unit.", "The remaining notes are on the crystal's structure and ground state.", "The magnetic order is undecided, since the lowest states are too close to rank with confidence. DFT often gives a metal weak moments that the real one lacks, so this one's may not be real."]}, "run_times": {"this_property": ["r²SCAN relaxation in a fixed cell, 3 runs (8 atoms, 686 k-points, spin-polarised, 3 steps): 11 to 13 s each on 16 vCPUs (AMD EPYC), summing to 37 s."]}}